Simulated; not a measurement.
{"series": "Cr on Nb's site in different crystals", "what_changes": "the host, in order of its band gap", "about": "These values are gathered from the members' own records, and the series may have further members that aren't given here. A pair of members is compared in the methods that have both. The methods disagree on it if two put it in opposite orders, each by more than any stated margin, and it's otherwise too close to tell if one is within that margin. Signs are counted likewise. A percentage is null where the mean size is within the margin. Agreement between methods doesn't show that they're right.", "quantities": [{"quantity": "the donor level, at which it stops being positive, in eV below the conduction-band bottom", "methods_and_checks": ["Each member is one guest atom in a supercell at one k-point, corrected for the cell's size, and usually by a larger cell in r²SCAN, which in narrow gaps has four. With VASP its structures were searched for in PBEsol and relaxed in r²SCAN, with rVV10 where that is named. The hybrids HSE06 and DD-RSH-CAM, in our DFT code, start mainly from those and from each other's, and r²SCAN's levels are set against HSE06's band edges, so the three aren't independent. Spin–orbit coupling is left out. Where an element has several sites, members may be on different ones. A value that isn't settled is left out, and the members' own records have further doubts. On 104 measured levels r²SCAN was 14% of the gap off on average, which passed our mark. It missed on 3d metals on a site and in Ge. On 105 measured levels HSE06 was 13% of the gap off on average, which passed our mark. It missed on 3d metals on a site, on interstitials and in Ge. On 98 measured levels DD-RSH-CAM was 16% of the gap off on average, which passed our mark. It missed on 3d metals on a site, on interstitials, in Ge, on single acceptors, on interstitial hydrogen and on 3d metals. The tests of the method as it's run here weren't blind: the calculation, and our rules for which values count, were refined after results on those cases had been seen, though nothing was fitted to them. In earlier blind tests against measurement, all three passed our mark on hydrogen and missed it on single donors, and r²SCAN passed it on 3d metals and missed it on single acceptors. A level in the gap is never negative, so the tally of signs says nothing here."], "members": [{"member": "Nb2O5 (C2/c)", "note": "In DD-RSH-CAM a state came from a start with a further trapped hole, which r²SCAN wasn't given.", "r²SCAN": 2.25, "HSE06": 2.84, "DD-RSH-CAM": 3.27}, {"member": "LiNbO3 (R3c)", "r²SCAN": 2.66, "HSE06": 3.26, "DD-RSH-CAM": 4.51}], "agreement": {"margin": 0.05, "all methods": {"on_each_member's_sign": {"agree": 2, "disagree": 0}, "on_each_pair's_order": {"agree": 1, "disagree": 0}}, "HSE06 against r²SCAN": {"on_each_member's_sign": {"agree": 2, "disagree": 0}, "on_each_pair's_order": {"agree": 1, "disagree": 0}, "mean_difference": 0.595, "mean_absolute_difference_as_percent_of_the_mean_size": 24.2, "mean_absolute_difference_in_changes_between_members_as_percent_of_their_mean_size": 2.4}, "DD-RSH-CAM against r²SCAN": {"on_each_member's_sign": {"agree": 2, "disagree": 0}, "on_each_pair's_order": {"agree": 1, "disagree": 0}, "mean_difference": 1.43, "mean_absolute_difference_as_percent_of_the_mean_size": 58.5, "mean_absolute_difference_in_changes_between_members_as_percent_of_their_mean_size": 202.4}}}, {"quantity": "the acceptor level, at which it turns negative, in eV above the valence-band top", "methods_and_checks": ["Each member is one guest atom in a supercell at one k-point, corrected for the cell's size, and usually by a larger cell in r²SCAN, which in narrow gaps has four. With VASP its structures were searched for in PBEsol and relaxed in r²SCAN, with rVV10 where that is named. The hybrids HSE06 and DD-RSH-CAM, in our DFT code, start mainly from those and from each other's, and r²SCAN's levels are set against HSE06's band edges, so the three aren't independent. Spin–orbit coupling is left out. Where an element has several sites, members may be on different ones. A value that isn't settled is left out, and the members' own records have further doubts. On 104 measured levels r²SCAN was 14% of the gap off on average, which passed our mark. It missed on 3d metals on a site and in Ge. On 105 measured levels HSE06 was 13% of the gap off on average, which passed our mark. It missed on 3d metals on a site, on interstitials and in Ge. On 98 measured levels DD-RSH-CAM was 16% of the gap off on average, which passed our mark. It missed on 3d metals on a site, on interstitials, in Ge, on single acceptors, on interstitial hydrogen and on 3d metals. The tests of the method as it's run here weren't blind: the calculation, and our rules for which values count, were refined after results on those cases had been seen, though nothing was fitted to them. In earlier blind tests against measurement, all three passed our mark on hydrogen and missed it on single donors, and r²SCAN passed it on 3d metals and missed it on single acceptors. A level in the gap is never negative, so the tally of signs says nothing here."], "members": [{"member": "Nb2O5 (C2/c)", "note": "In DD-RSH-CAM a state came from a start with a further trapped hole, which r²SCAN wasn't given.", "r²SCAN": 2.24, "HSE06": 1.71, "DD-RSH-CAM": 1.84}, {"member": "LiNbO3 (R3c)", "r²SCAN": 2.5, "HSE06": 2.07, "DD-RSH-CAM": 1.87}], "agreement": {"margin": 0.05, "all methods": {"on_each_member's_sign": {"agree": 2, "disagree": 0}, "on_each_pair's_order": {"agree": 0, "disagree": 0, "too_close_to_tell": 1}}, "HSE06 against r²SCAN": {"on_each_member's_sign": {"agree": 2, "disagree": 0}, "on_each_pair's_order": {"agree": 1, "disagree": 0}, "mean_difference": -0.48, "mean_absolute_difference_as_percent_of_the_mean_size": 20.3, "mean_absolute_difference_in_changes_between_members_as_percent_of_their_mean_size": 38.5}, "DD-RSH-CAM against r²SCAN": {"on_each_member's_sign": {"agree": 2, "disagree": 0}, "on_each_pair's_order": {"agree": 0, "disagree": 0, "too_close_to_tell": 1}, "mean_difference": -0.515, "mean_absolute_difference_as_percent_of_the_mean_size": 21.7, "mean_absolute_difference_in_changes_between_members_as_percent_of_their_mean_size": 88.5}}}, {"quantity": "formation energy from the elements at 0 K, with the Fermi level in mid-gap, in eV", "methods_and_checks": ["The guest comes from its element at 0 K, and any atom that it replaces returns to its own, so no compound limits their chemical potentials. The Fermi level is in the middle of HSE06's gap, and each method has its own lowest charge there. The elements have r²SCAN's structures and magnetic orders in each method, but for weak moments and moves worth under 0.05 eV, and any change that r²SCAN found in a larger supercell is added in each. Unless it's noted otherwise, the r²SCAN and rev-vdW-DF2 values are VASP's, shifted by our DFT code's difference from it on single points in r²SCAN. The HSE06 value comes from the same code and supercells as its levels, with no dispersion forces. The rev-vdW-DF2 value comes from single points in VASP on r²SCAN's structures and spins, at each charge within 0.5 eV of the lowest in r²SCAN. HSE06's and rev-vdW-DF2's formation energies haven't been checked against measurements."], "members": [{"member": "Nb2O5 (C2/c)", "note": "The charge in mid-gap is 0 in r²SCAN, −2 in HSE06, +1 in rev-vdW-DF2. HSE06's value rests on elemental Cr and Nb, and a hybrid is poorly suited to a magnetic metal. The shift of VASP's values is 0.76 eV upwards. In DD-RSH-CAM a state came from a start with a further trapped hole, which r²SCAN wasn't given.", "r²SCAN": 4.46, "HSE06": 4.63, "rev-vdW-DF2": 4.01}, {"member": "LiNbO3 (R3c)", "note": "The charge in mid-gap is −1 in r²SCAN, −2 in HSE06, +1 in rev-vdW-DF2. HSE06's value rests on elemental Cr and Nb, and a hybrid is poorly suited to a magnetic metal. The shift of VASP's values is 0.69 eV upwards.", "r²SCAN": 4.55, "HSE06": 4.52, "rev-vdW-DF2": 4.05}], "agreement": {"margin": 0.1, "all methods": {"on_each_member's_sign": {"agree": 2, "disagree": 0}, "on_each_pair's_order": {"agree": 0, "disagree": 0, "too_close_to_tell": 1}}, "HSE06 against r²SCAN": {"on_each_member's_sign": {"agree": 2, "disagree": 0}, "on_each_pair's_order": {"agree": 0, "disagree": 0, "too_close_to_tell": 1}, "mean_difference": 0.07, "mean_absolute_difference_as_percent_of_the_mean_size": 2.2, "mean_absolute_difference_in_changes_between_members_as_percent_of_their_mean_size": null}, "rev-vdW-DF2 against r²SCAN": {"on_each_member's_sign": {"agree": 2, "disagree": 0}, "on_each_pair's_order": {"agree": 0, "disagree": 0, "too_close_to_tell": 1}, "mean_difference": -0.475, "mean_absolute_difference_as_percent_of_the_mean_size": 10.5, "mean_absolute_difference_in_changes_between_members_as_percent_of_their_mean_size": null}}}]}